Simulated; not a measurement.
{"property": "how strain changes a hop's barrier", "host": "bixbyite Sc2O3", "formula": "Sc2O3", "defect": "an interstitial Ga", "symbol": "Ga_i", "method": "Plane-wave PAW DFT, in a supercell of 160 sites with one k-point away from Γ, Gaussian smearing of 0.01 eV and no symmetry, at 0 K and without vibrations, dispersion or spin–orbit coupling. The starts are the lowest form and the highest saddle of the lowest path for long-range travel that a search with elastic bands had found in r²SCAN, without strain and with an older build. r²SCAN relaxed the atoms to 0.005 eV/Å without strain, and to 0.01 at each strain of the series. The saddle, to twice those forces, came from a minimum-mode search that tested its curvature and order once but not its ends, and was mostly followed by relaxations across that mode and our own Newton steps along it. HSE06 and PBEsol each moved the atoms again, without strain. Each method has its own lattice and elastic constants, and its cutoff's middle is 570 eV in r²SCAN, 510 eV in HSE06 and 510 eV in PBEsol. Each relaxed cell was searched for lower electronic states. A strained one starts from the unstrained structure and magnetic order, so another form may come lower under strain. Dipoles come from the stress less the perfect supercell's, averaged over the defect's own symmetry. Charged formation energies have Kumagai and Oba's correction, with r²SCAN's static permittivity and its slope in the strain. Their dipoles take the band edge's own slope, in place of the program's estimated offset. A barrier is a plain difference of energies.", "known_error": "This kind missed its check against measurements. The main methods missed five measured migration volumes, all small, by 93% of their mean size on average. Only one was in a host with a gap, germanium, where r²SCAN has the right sign but over twice the size. No saddle's anisotropy was checked. A migration volume can depend on the supercell's size, mostly in oxides and Ge. In r²SCAN a larger supercell changed 13 of 77 migration volumes by over 10% and 0.5 Å³, with a median of 19% among those. Ten of them were among the 32 in oxides, and two among the five in Ge.", "definitions": "Strain and stress are positive in tension. The conventional cell's a lies along x and its b in the plane of x and y, and tensors are listed as xx, yy, zz, yz, xz and xy. The elastic dipole is minus the formation energy's slope in the strain, with the atoms' chemical potentials fixed. The relaxation volume is that energy's slope in the pressure, where 1 Å³ is 6.24 meV/GPa. It's the crystal's change of volume at a fixed number of sites. An atom's listed neighbours are only its nearest, and may leave out bonds that are over about a tenth longer. A charged defect's values depend on where its electrons go, and have the Fermi level tied to the valence band's top unless they name the conduction band. Where a strain splits either edge, dipoles and slopes take its mean. The barrier is the saddle's energy over the lowest form's, which needn't lie beside it, and leaves out the defect's formation. The migration dipole is the saddle's less the mean over the lowest form's orientations, and a positive migration volume means that pressure raises the barrier. Under biaxial strain the crystal is a film on the named plane with a free face, and under uniaxial stress a bar along the named direction with free sides, both by linear elasticity. Slopes are for the printed orientation under each equivalent plane or direction. The series takes at each sign the one that lowers the energy most, as if the defect could turn, and does so for the form and the saddle separately, so it gives the easiest copy of this hop, which needn't be enough for long-range travel. The barrier's slopes hold only while a strain splits the lowest form's orientations by less than kT.", "notes": ["This charge needn't be the stable one at a given Fermi level."], "host_crystal": {"space_group": "Ia-3", "a_b_c_Å": {"r²SCAN": [9.834, 9.834, 9.834], "HSE06": [9.825, 9.825, 9.825], "PBEsol": [9.788, 9.788, 9.788]}, "volume_per_atom_Å3": {"r²SCAN": 11.89, "HSE06": 11.85, "PBEsol": 11.72}, "bulk_modulus_GPa": {"r²SCAN": 182, "HSE06": 182, "PBEsol": 179}, "elastic_constants_in_r²SCAN_GPa": {"C11": 288, "C12": 129, "C44": 93}, "band_gap_eV": {"r²SCAN": 4.44, "HSE06": 5.71, "PBEsol": 3.86}, "gap_under_pressure_meV_per_GPa": {"r²SCAN": 8.3, "HSE06": 8.1, "PBEsol": 6.1}}, "lowest_form": {"charge": 1, "net_spin_μB": 0, "structure_in_r²SCAN": {"point_group_within_0.1_Å": "3", "in_words": "One Ga lies between the sites, with 3 O at 1.95 Å and 4 Sc at 2.54 to 2.55 Å. One Sc has 3 O at 2.00 Å, 3 O at 2.31 Å and 1 Ga at 2.54 Å, and lies 0.71 Å from a site of Sc, which in the perfect crystal has 6 neighbours at a mean 2.12 Å.", "nearest_atoms_Å": ["Sc -0.73 -0.73 0.73", "Ga 0.73 0.73 -0.73", "O 0.91 -1.21 -0.83", "O -1.21 0.83 -0.91", "O 0.83 0.91 1.21", "O 0.63 -1.71 1.83", "O -1.71 -1.83 -0.63", "O -1.83 0.63 1.71", "Sc 2.18 -0.26 -2.58", "Sc -0.26 2.58 -2.18", "Sc 2.58 2.18 0.26"]}, "Bader_charges_and_volumes_in_r²SCAN": "Ga +0.82 e and 11.9 Å³; Sc +2.03 e and 8.7 Å³; the perfect host's O -1.40 e and 14.1 Å³; the perfect host's Sc +2.10 e and 8.6 Å³", "elastic_dipole_eV": {"r²SCAN": [15.3, 15.3, 15.3, -2.9, -2.9, 2.9], "HSE06": [15.7, 15.7, 15.7, -3.2, -3.2, 3.2], "PBEsol": [14.8, 14.8, 14.8, -2.6, -2.6, 2.6]}, "relaxation_volume_Å3": {"r²SCAN": 13.4, "HSE06": 13.7, "PBEsol": 13.3}, "relaxation_volume_with_the_Fermi_level_at_the_conduction_band_Å3": {"r²SCAN": 14.7, "HSE06": 15.0, "PBEsol": 14.2}}, "saddle": {"charge": 1, "net_spin_μB": 0, "structure_in_r²SCAN": {"point_group_within_0.1_Å": "2", "in_words": "One Ga lies between the sites, with 2 O at 1.83 Å and 1 Sc at 2.53 Å. The host's other largest moves are Sc by 0.32 Å.", "nearest_atoms_Å": ["Ga 0.00 0.00 0.00", "O -0.97 -1.15 1.04", "O 0.97 -1.15 -1.04", "Sc 0.00 2.53 0.00", "Sc 0.00 -2.76 0.00"]}, "Bader_charges_and_volumes_in_r²SCAN": "Ga +0.76 e and 12.0 Å³", "elastic_dipole_eV": {"r²SCAN": [19.9, 23.9, 17.3, 0.0, -0.2, 0.0], "HSE06": [20.2, 24.4, 17.8, 0.0, -0.2, 0.0], "PBEsol": [19.3, 23.0, 16.7, 0.0, -0.4, 0.0]}, "relaxation_volume_Å3": {"r²SCAN": 17.9, "HSE06": 18.2, "PBEsol": 17.6}, "relaxation_volume_with_the_Fermi_level_at_the_conduction_band_Å3": {"r²SCAN": 19.2, "HSE06": 19.5, "PBEsol": 18.6}}, "hop": {"largest_moves_between_its_ends": "O by (-0.7, -0.1, -0.5) Å and O by (-0.6, 0.0, -0.6) Å", "barrier_eV": {"r²SCAN": 1.11, "HSE06": 1.11, "PBEsol": 1.02}, "migration_dipole_eV": {"r²SCAN": [4.7, 8.6, 2.0, 0.0, -0.2, 0.0], "HSE06": [4.5, 8.7, 2.1, 0.0, -0.2, 0.0], "PBEsol": [4.5, 8.1, 1.9, 0.0, -0.4, 0.0]}, "migration_volume_Å3": {"r²SCAN": 4.5, "HSE06": 4.5, "PBEsol": 4.3}, "slopes_of_the_barrier": {"meV_per_%_of_biaxial_strain": {"(0 0 1)": {"r²SCAN": -115, "HSE06": -114, "PBEsol": -108}, "(0 1 0)": {"r²SCAN": 11, "HSE06": 10, "PBEsol": 11}, "(1 0 0)": {"r²SCAN": -64, "HSE06": -69, "PBEsol": -59}}, "meV_per_%_of_strain_under_uniaxial_stress": {"[1 1 0], [1 -1 0]": {"r²SCAN": -44, "HSE06": -43, "PBEsol": -41}, "[1 0 -1]": {"r²SCAN": 1, "HSE06": 1, "PBEsol": -1}, "[1 0 1]": {"r²SCAN": 7, "HSE06": 6, "PBEsol": 9}, "[0 1 -1], [0 1 1]": {"r²SCAN": -25, "HSE06": -26, "PBEsol": -22}}}, "classical_rates_with_an_assumed_prefactor_of_1e13_per_s": {"at_400_°C": {"log10_of_hops_per_s": {"r²SCAN": 4.7, "HSE06": 4.7, "PBEsol": 5.4}, "factor_at_1_GPa_of_pressure": {"r²SCAN": 0.62, "HSE06": 0.62, "PBEsol": 0.63}, "range_of_the_methods_in_decades": 0.7}}}, "agreement_of_the_methods": "Each of the defect's volumes and slopes has 3 methods. Of the 11 that aren't close to zero, they agree on every sign, and their range is a median 6% of the largest size.", "series_in_r²SCAN": {"hydrostatic_pressure": {"volume_change_%": [-1.5, 0.0, 1.5], "pressure_GPa": [2.83, 0.0, -2.64], "lowest_form": {"mean_distance_from_Ga_to_its_3_nearest_O_Å": [1.94, 1.949, 1.958]}, "saddle": {"mean_distance_from_Ga_to_its_2_nearest_O_Å": [1.823, 1.829, 1.833]}, "barrier_eV": [1.187, 1.108, 1.034]}, "biaxial_strain_on_(0 0 1)_unless_another_is_named": {"strain_%": [-2.0, -1.0, 0.0, 1.0, 2.0], "stress_GPa": [-6.42, -3.11, 0.0, 2.92, 5.64], "volume_change_per_unit_strain": 1.1, "lowest_form": {"mean_distance_from_Ga_to_its_3_nearest_O_Å": [1.936, 1.943, 1.949, 1.956, 1.962]}, "saddle": {"plane": ["(0 1 0)", "(0 1 0)", null, "(0 0 1)", "(0 0 1)"], "mean_distance_from_Ga_to_its_2_nearest_O_Å": [1.815, 1.822, 1.829, 1.832, 1.836]}, "barrier_eV": [1.079, 1.096, 1.108, 0.983, 0.829]}, "uniaxial_stress_along_[1 1 0]_unless_another_is_named": {"strain_%": [-1.0, 0.0, 1.0], "stress_GPa": [-2.34, 0.0, 2.25], "volume_change_per_unit_strain": 0.42, "lowest_form": {"direction": ["[1 -1 0]", null, "[1 1 0]"], "mean_distance_from_Ga_to_its_3_nearest_O_Å": [1.944, 1.949, 1.949]}, "saddle": {"direction": ["[1 0 1]", null, "[1 1 0]"], "mean_distance_from_Ga_to_its_2_nearest_O_Å": [1.829, 1.829, 1.83]}, "barrier_eV": [1.138, 1.108, 1.1]}}, "run_times": ["r²SCAN relaxation and search for lower states of the perfect supercell, in the DFT code (160 atoms): 311 s on 8 vCPUs (AMD EPYC).", "r²SCAN relaxation and search for lower states, in the DFT code (161 atoms): 494 s on 8 vCPUs (AMD EPYC 9755).", "r²SCAN relaxations and searches for lower states under strain of the perfect supercell, in the DFT code, 6 runs (160 atoms): 551 to 1,122 s each on 8 vCPUs (AMD EPYC).", "r²SCAN relaxations and searches for lower states under strain, in the DFT code (161 atoms): 3,817 s on 8 vCPUs (AMD EPYC 9755).", "r²SCAN saddle search and search for lower states, in the DFT code (161 atoms): 2,691 s on 8 vCPUs (AMD EPYC 9755).", "r²SCAN saddle searches and searches for lower states under strain, in the DFT code (161 atoms): 6,363 s on 8 vCPUs (AMD EPYC 9755).", "HSE06 relaxation and search for lower states of the perfect supercell, in the DFT code (160 atoms): 33 s on one H200.", "HSE06 relaxation and search for lower states, in the DFT code (161 atoms): 38 s on one H100.", "HSE06 saddle search and search for lower states, in the DFT code (161 atoms): 39 s on one H100.", "PBEsol relaxation and search for lower states of the perfect supercell, in the DFT code (160 atoms): 114 s on 8 vCPUs (AMD EPYC).", "PBEsol relaxation and search for lower states, in the DFT code (161 atoms): 236 s on 8 vCPUs (AMD EPYC 9755).", "PBEsol saddle search and search for lower states, in the DFT code (161 atoms): 193 s on 8 vCPUs (AMD EPYC 9755)."]}